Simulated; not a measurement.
{"formula": "LiPbLaCl6", "space_group": "P-31c", "property": "Bader charges", "method": {"name": "r²SCAN+rVV10, with Bader's analysis of the density", "program": "our DFT code", "known_error": "In our tests on over 100 crystals, our DFT code's and VASP's mean charges of an element differed by 0.01 e in the median, and by about 0.3 e at most, in perchlorates, where our DFT code's match a calculation with all the electrons."}, "notes": ["A Bader charge is not an oxidation state: in a salt it's usually smaller, and in an alloy it also counts how the atoms share the space.", "Our own script averages the atoms' charges, and gives any maximum of the density on a bond between two like atoms of a non-metal or metalloid to those atoms.", "The values leave out spin–orbit coupling.", "The remaining notes are on the crystal's structure and ground state.", "Without spin–orbit coupling, the gap in r²SCAN+rVV10 of a halide of Tl or Pb is typically about 10% too narrow.", "With spin–orbit coupling a gap in r²SCAN+rVV10 is usually too narrow, so it needn't be nearer the real one than the gap without."], "values": {"mean_charges_e": {"Li": 0.92, "Pb": 1.38, "La": 2.13, "Cl": -0.74}, "mean_basin_volumes_Å3": {"Li": 3.7, "Pb": 24.3, "La": 20.9, "Cl": 33.4}}, "structure": {"cell": {"a": 6.845, "c": 12.384}, "sites": [["Li", "2c", "1/3", "2/3", 0.25], ["Pb", "2b", 0, 0, 0], ["La", "2d", "2/3", "1/3", 0.25], ["Cl", "12i", 0.0244, 0.3632, 0.1291]], "relaxed_in": "r²SCAN+rVV10", "starting_structure": "a calculated one from the Alexandria database"}, "ground_state": {"method": "r²SCAN+rVV10", "program": "our DFT code", "energy_above_hull_meV_per_atom": 90, "magnetic_order": "none"}, "run_times": {"this_property": ["Our DFT code, r²SCAN+rVV10 single point with Bader charges (18 atoms, 75 k-points): 39 s on 4 vCPUs (Intel Xeon)."]}}